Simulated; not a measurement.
{"formula": "C10H10Br2N2O3", "space_group": "P-1", "property": "effective masses", "method": {"name": "r²SCAN+rVV10 without spin–orbit coupling or phonons, as the bare bands' conductivity masses, averaged over each edge's carriers at 300 K", "program": "The DFT code and BoltzTraP2 26.3.1"}, "notes": ["A carrier's mass is the harmonic mean over directions.", "The distance to the next band is the least at one k-point, among the states within 0.1 eV of the edge.", "Values are capped at 50 mₑ. A heavier mass is only rough, and the interpolation's noise can make it far too light.", "Coordinates of k are in the reciprocal axes of the conventional cell.", "The remaining notes are on the crystal's structure and ground state.", "In a crystal of molecules, the gap in r²SCAN+rVV10 was typically 35 to 45% narrower than by G₀W₀ in our tests."], "caution": "Some of these results are doubtful; see the notes after them.", "structure": {"cell": {"a": 8.131, "b": 9.21, "c": 9.778, "alpha": 62.08, "beta": 82.56, "gamma": 64.19}, "sites": [["C", "2i", 0.0542, 0.1886, 0.2675], ["C", "2i", 0.1657, 0.7784, 0.8907], ["C", "2i", 0.1788, 0.6119, 0.4232], ["C", "2i", 0.2019, 0.8045, 0.0225], ["C", "2i", 0.2846, 0.4848, 0.2393], ["C", "2i", 0.3185, 0.6801, 0.3734], ["C", "2i", 0.3528, 0.6302, 0.1421], ["C", "2i", 0.3809, 0.758, 0.4336], ["C", "2i", 0.4657, 0.2561, 0.7732], ["C", "2i", 0.4831, 0.2011, 0.6599], ["H", "2i", -0.0228, 0.3302, 0.2423], ["H", "2i", -0.0153, 0.8946, 0.6233], ["H", "2i", 0.0647, 0.4756, 0.3867], ["H", "2i", 0.0772, 0.8457, 0.0784], ["H", "2i", 0.2016, 0.146, 0.2738], ["H", "2i", 0.2162, 0.4691, 0.1614], ["H", "2i", 0.2476, 0.9133, -0.0271], ["H", "2i", 0.3345, 0.7781, 0.5345], ["H", "2i", 0.4019, 0.3544, 0.3035], ["H", "2i", 0.47, 0.576, 0.0845], ["O", "2i", -0.0132, 0.8379, 0.8565], ["O", "2i", 0.0867, 0.6286, 0.5309], ["O", "2i", 0.2849, 0.7112, 0.822], ["N", "2i", 0.1542, 0.5355, 0.3436], ["N", "2i", 0.4141, 0.6704, 0.2485], ["Br", "2i", 0.3059, 0.242, 0.9278], ["Br", "2i", 0.3502, 0.0878, 0.6423]], "relaxed_in": "r²SCAN+rVV10", "starting_structure": "a measured one from the Crystallography Open Database"}, "values": {"electron_mass_mₑ": 4.4, "electron_masses_by_direction_mₑ": {"at 14° from [01−1]": 1.9, "at 25° from the normal to the bc plane": 7.7, "at 15° from [1−1−1]": "over 50"}, "electron_density_of_states_mass_mₑ": 6.7, "effective_density_of_conduction_states_at_300_K_per_cm3": 4.4e+20, "conduction_bottom_at": "near k = (−0.12, 0.19, 0.2)", "distance_to_the_next_conduction_band_eV": 0.14, "hole_mass_mₑ": 3.4, "hole_masses_by_direction_mₑ": {"at 3° from a": 1.6, "at 19° from [01−1]": 3.9, "at 13° from [1−1−1]": "over 50"}, "hole_density_of_states_mass_mₑ": 4.3, "effective_density_of_valence_states_at_300_K_per_cm3": 2.2e+20, "valence_top_at": "zone-boundary point k = (0.5, 0, −0.5)", "distance_to_the_next_valence_band_eV": 0.05}, "ground_state": {"method": "r²SCAN+rVV10", "program": "dft", "energy_above_hull_meV_per_atom": 294, "magnetic_order": "none"}, "notes_on_the_results": {"notes": ["Electrons, whose edge lies at a point near k = (−0.12, 0.19, 0.2): 1.85 mₑ at 14° from [01−1], 7.72 at 25° from the normal to the bc plane and 62 at 15° from [1−1−1], with a harmonic mean of 4.37. Their density-of-states mass, with all bands and valleys, is 6.74 mₑ. At the edge's own wavevector, the next band lies 0.37 eV higher. Among the states within 0.1 eV of the edge, that vertical distance falls to about 0.14 eV.", "Holes, whose edge lies at the zone-boundary point k = (0.5, 0, −0.5): 1.61 mₑ at 3° from a, 3.93 at 19° from [01−1] and 64 at 13° from [1−1−1], with a harmonic mean of 3.37. Their density-of-states mass, with all bands and valleys, is 4.31 mₑ. At the edge's own wavevector, the next band lies 0.21 eV lower. Among the states within 0.1 eV of the edge, that vertical distance falls to about 0.05 eV.", "HSE06 puts the conduction bottom at Γ, so the electrons' masses may differ from these.", "The remaining notes are on the crystal's structure and ground state.", "The crystal's relaxation moved far from the starting structure.", "Its volume ends 8% smaller than in the measured structure from which it began. The calculation leaves out thermal and zero-point expansion."], "on_the_method": {"known_error": "We have no test on crystals of molecules or on bands as narrow as its electrons' and holes', whose masses depend strongly on the functional, and whose real carriers often hop as small polarons."}}, "run_times": {"this_property": ["r²SCAN+rVV10 single point with band energies, 6 runs (54 atoms, 3×3×3 k-mesh): from 10 s (bands at 1 k-point) to 93 s (bands at 320 k-points) on 16 vCPUs (Intel Xeon), summing to 3.8 min.", "BoltzTraP2, band interpolation and Boltzmann transport (54 atoms, 4 bands, 364 irreducible k-points): 6 s on 4 vCPUs (AMD EPYC).", "Together these used 61 vCPU-minutes."]}}